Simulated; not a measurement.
{"formula": "C26H34Ag2N10O6", "space_group": "P-1", "property": "band gap under pressure", "method": {"name": "r²SCAN+rVV10, from cells of slightly less and more volume with the shape and atoms relaxed, at 0 K", "program": "dft", "known_error": "In our tests of r²SCAN on nine mostly stiff crystals without moments, the gap's dE/d ln V was on average 1.0 eV from the measured one and its dE/dP 7 meV per GPa, though a soft crystal's error per GPa can be many times that."}, "notes": ["Its molecules, chains or layers are only weakly bound to one another, so the modulus, and any slope per GPa, is rough.", "The remaining notes are on the crystal's structure and ground state.", "r²SCAN+rVV10 puts Cu's and Ag's filled d levels too high, so such a compound's gap is typically 0.6 to 1.1 eV too narrow, and can close."], "caution": "Some of these results are doubtful; see the notes after them.", "values": {"gap_slope_with_pressure_meV_per_GPa": -49.1, "gap_slope_with_log_volume_eV": 0.69, "least_direct_gap_slope_with_log_volume_eV": 0.58, "hydrostatic_bulk_modulus_GPa": 14.1}, "structure": {"cell": {"a": 8.875, "b": 9.365, "c": 9.574, "alpha": 72.39, "beta": 68.6, "gamma": 74.96}, "sites": [["Ag", "2i", 0.1777, 0.4921, 0.4459], ["C", "2i", 0.0188, 0.5806, 0.8064], ["C", "2i", 0.0319, 0.1875, 0.5268], ["C", "2i", 0.0577, 0.5371, 0.1831], ["C", "2i", 0.0714, 0.0271, 0.5042], ["C", "2i", 0.0779, 0.286, 0.1525], ["C", "2i", 0.1999, 0.5631, 0.7533], ["C", "2i", 0.2036, 0.0555, 0.8637], ["C", "2i", 0.2282, 0.5206, 0.1324], ["C", "2i", 0.2479, 0.2704, 0.1012], ["C", "2i", 0.2756, 0.9287, 0.9745], ["C", "2i", 0.3236, 0.3874, 0.0908], ["C", "2i", 0.4306, 0.6622, 0.6804], ["C", "2i", 0.4477, 0.4136, 0.688], ["O", "2i", 0.1128, 0.743, 0.4466], ["O", "2i", 0.1529, 0.2432, 0.5172], ["O", "2i", 0.3208, 0.067, 0.7128], ["N", "2i", 0.2652, 0.6832, 0.7344], ["N", "2i", 0.2831, 0.4278, 0.728], ["N", "2i", 0.4657, 0.7252, 0.3212], ["N", "2i", 0.4718, 0.4717, 0.3409], ["N", "2i", 0.4993, 0.2168, 0.3536], ["H", "2i", 0.0176, 0.3588, 0.7868], ["H", "2i", 0.017, 0.1964, 0.1598], ["H", "2i", 0.0898, 0.0306, 0.8627], ["H", "2i", 0.1186, 0.9503, 0.5966], ["H", "2i", 0.1754, 0.0243, 0.3986], ["H", "2i", 0.1757, 0.1645, 0.8955], ["H", "2i", 0.1955, 0.9216, 0.0935], ["H", "2i", 0.2658, 0.1347, 0.6388], ["H", "2i", 0.2863, 0.6127, 0.124], ["H", "2i", 0.322, 0.167, 0.0679], ["H", "2i", 0.2924, 0.8203, 0.9457], ["H", "2i", 0.3417, 0.7402, 0.3674], ["H", "2i", 0.3949, 0.9475, 0.9678], ["H", "2i", 0.3755, 0.2261, 0.3914], ["H", "2i", 0.4563, 0.3745, 0.0515], ["H", "2i", 0.4287, 0.8836, 0.6666], ["H", "2i", 0.4717, 0.1943, 0.6868]], "relaxed_in": "r²SCAN+rVV10", "starting_structure": "a measured one from the Crystallography Open Database"}, "ground_state": {"method": "r²SCAN+rVV10", "program": "dft", "energy_above_hull_meV_per_atom": 152, "band_gap_eV": 2.84, "magnetic_order": "none"}, "notes_on_the_results": {"notes": ["With 2% less and more volume (steps of 0.02 in ln V), and the shape and atoms relaxed, the pressure changes by +0.31 and −0.25 GPa, which is a bulk modulus of 14.1 GPa. Each 1% of volume changes a by 0.12%, b by 0.08% and c by 0.79%, and the angles too.", "The r²SCAN+rVV10 gap changes by −13 meV when squeezed and by +15 meV when stretched, so dE/d ln V is 0.69 eV and dE/dP is −49.1 meV per GPa.", "The least direct gap changes by −10 meV when squeezed and by +13 meV when stretched, so its dE/d ln V is 0.58 eV and its dE/dP is −41.3 meV per GPa.", "A slope of under 1 eV in the volume is within the method's error, so even its sign is unsure.", "The remaining notes are on the crystal's structure and ground state.", "Its volume ends 5% smaller than in the measured structure from which it began. The calculation leaves out thermal and zero-point expansion."]}, "run_times": {"this_property": ["r²SCAN+rVV10 relaxation in a fixed cell, 11 runs (78 atoms, 64 k-points): from 46 s (5 steps) to 5.9 min (10 steps) on 16 vCPUs, summing to 33 min.", "r²SCAN+rVV10 single point with band energies, 3 runs (78 atoms, bands at 64 k-points): from 41 s (12 k-points) to 62 s (18 k-points) on 16 vCPUs (Intel Xeon), summing to 2.5 min.", "Together these used 9.5 vCPU-hours."]}}